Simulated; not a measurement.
{"formula": "Mg2RuSi2", "space_group": "C2/m", "property": "orbital make-up of the electronic states", "method": {"name": "r²SCAN, with Löwdin's projections of the states", "program": "our DFT code", "known_error": "In our tests on 61 crystals, our DFT code and VASP agreed within 0.05 eV on a centre and 1 point on a share nine times in ten, but another choice of orbitals often changes a share by 10 to 60% of itself, and typically moves a centre by 0.1 eV, or by 0.3 for an early metal's d and 0.7 for a metal's p."}, "notes": ["Our DFT code projects the states on free atoms' orbitals, made orthogonal by Löwdin's method, and our own script averages over energy, so counts and shares are approximate.", "A shell's centre is the mean energy of the middle 80% of its filled states, over all its element's atoms, and its marks are the means around their 10% and 90% points. Its count includes its share of the bonds, so a formally empty shell has one too.", "Energies are from the Fermi level, and states are counted down to −12 eV, or −17 for Si 3p. A shell may have gaps between its marks, so its centre is a mean and needn't be a level. Weight in a distant band can pull a mark far out, and the centre too.", "Densities of states are of both spins, and are converged to about 5%, except beside narrow peaks and in dips. Those at the Fermi level are averaged over about 0.1 eV, so beside a steep edge they take in its tail.", "The rest of the states lies in shells that aren't named, such as most elements' outer s, or in no orbital, as between the atoms. Most metals' empty p shells aren't projected on, so their neighbours' counts and shares take in part of that weight."], "values": {"filled_shells": {"Ru 4d": {"electrons_per_atom": 7.8, "centre_eV": -2.72, "lower_mark_eV": -5.2, "upper_mark_eV": -0.8}, "Si 3p": {"electrons_per_atom": 3.3, "centre_eV": -3.52, "lower_mark_eV": -6.6, "upper_mark_eV": -0.9}}, "states_at_the_fermi_level_per_eV_per_atom": 0.36, "mean_states_per_eV_per_atom_in_ranges_from_the_fermi_level": {"−1.5 to 0 eV": 0.47, "−0.3 to 0 eV": 0.38, "0 to 0.3 eV": 0.34, "0 to 1.5 eV": 0.27}, "shares_at_the_fermi_level_percent": {"Ru 4d": 39, "Si 3p": 39, "the rest": 22}, "states_at_the_fermi_level_per_eV_per_atom_of_its_element": {"Ru 4d": 0.7, "Si 3p": 0.35}}, "structure": {"cell": {"a": 9.853, "b": 4.043, "c": 9.606, "beta": 118.5}, "sites": [["Mg", "4i", 0.0081, 0, 0.1786], ["Mg", "4i", 0.1957, 0, 0.6112], ["Ru", "4i", 0.2745, 0, 0.1307], ["Si", "4i", 0.3607, 0, 0.9392], ["Si", "4i", 0.4975, 0, 0.6208]], "relaxed_in": "r²SCAN", "starting_structure": "a calculated one from the Alexandria database"}, "ground_state": {"method": "r²SCAN", "program": "our DFT code", "energy_above_hull_meV_per_atom": 30, "magnetic_order": "none"}, "notes_on_the_results": {"notes": ["Within 1.5 eV of the Fermi level the density of states, per eV and atom and averaged over about 0.1 eV, is highest (0.58) at −1.40 eV. Within 1.5 eV of the Fermi level it is lowest (0.17) at +1.05 eV."]}, "run_times": {"this_property": ["Our DFT code, r²SCAN single point with density of states (10 atoms, 10×10×10 k-mesh, 18×18×18 k-mesh for the density of states): 55 s on 16 vCPUs (AMD EPYC)."]}}